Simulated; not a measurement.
{"formula": "YScGe2O7", "space_group": "C2", "property": "Seebeck coefficient against doping and temperature", "of": {"carriers": "holes"}, "method": {"name": "Boltzmann equation at a constant relaxation time, on HSE06's bands with spin–orbit coupling, as our own script fitted them to its levels and r²SCAN's", "program": "The DFT code and BoltzTraP2 26.3.1", "known_error": "In our only tests with gaps over 1 eV in r²SCAN, on three oxides and TiCoSb, whose gaps reach 2.2 eV, it fell short of all 14 measured coefficients, typically by a third."}, "notes": ["BoltzTraP2 interpolated the bands from 190 k-points that symmetry leaves distinct, and misses further points near the edges by about 1 meV.", "Each mass is that of one parabolic band with as many holes and the same conductivity or Seebeck coefficient.", "The values without an axis are for grains of all orientations side by side. In so low a symmetry the axes are the conductivity's principal ones, which are found anew at each doping and temperature.", "While one sign of carrier conducts, the coefficient depends on how the relaxation time changes with energy, and not on its length. The second set of values has scattering in proportion to the density of states, which in doped crystals missed measurements by more, nearly always falling short, and sometimes had the wrong sign.", "Doping only moves the Fermi level in the static crystal's bands, which is crude at 10²¹ per cm³. Phonon drag and polarons are left out, and whether the crystal can be so doped or so heated isn't calculated.", "The remaining notes are on the crystal's structure and ground state.", "The gap in r²SCAN is typically 20 to 30% too narrow, by our tests."], "caution": "Some of these results are doubtful; see the notes after them.", "values": {"net_doping_per_cm3": [1e+18, 1e+19, 1e+20, 1e+21], "seebeck_coefficient_microvolt_per_K": {"300 K": [645, 447, 254, 102], "600 K": [749, 551, 354, 170], "900 K": [806, 608, 410, 218]}, "seebeck_coefficient_with_scattering_by_density_of_states_microvolt_per_K": {"300 K": [579, 381, 188, 27], "600 K": [674, 475, 278, 93], "900 K": [735, 537, 339, 147]}, "seebeck_coefficient_by_axis_microvolt_per_K": {"best conducting": {"300 K": [629, 431, 238, 83], "600 K": [729, 531, 334, 152], "900 K": [788, 590, 392, 200]}, "second": {"300 K": [678, 480, 287, 127], "600 K": [782, 584, 387, 199], "900 K": [834, 636, 438, 244]}, "third": {"300 K": [692, 494, 301, 133], "600 K": [780, 582, 384, 191], "900 K": [825, 626, 428, 233]}}, "conductivity_over_relaxation_time_1e18_per_ohm_m_s": {"300 K": [0.012, 0.12, 1.2, 9.1], "600 K": [0.0077, 0.076, 0.75, 6.3], "900 K": [0.005, 0.05, 0.49, 4.4]}, "conductivity_over_relaxation_time_by_axis_1e18_per_ohm_m_s": {"best conducting": {"300 K": [0.026, 0.26, 2.5, 16], "600 K": [0.014, 0.14, 1.4, 11], "900 K": [0.0085, 0.085, 0.83, 7.2]}, "second": {"300 K": [0.0056, 0.056, 0.56, 5.5], "600 K": [0.0046, 0.046, 0.46, 4.2], "900 K": [0.0035, 0.035, 0.35, 3.3]}, "third": {"300 K": [0.0047, 0.047, 0.49, 5.3], "600 K": [0.0041, 0.041, 0.41, 3.8], "900 K": [0.003, 0.03, 0.3, 2.8]}}, "fermi_level_below_the_valence_band_top_eV": {"300 K": [-0.13, -0.07, -0.01, 0.08], "600 K": [-0.34, -0.22, -0.1, 0.04], "900 K": [-0.57, -0.39, -0.21, -0.02]}, "conductivity_mass_in_electron_masses": {"300 K": [2.3, 2.3, 2.4, 3.1], "600 K": [3.7, 3.7, 3.8, 4.5], "900 K": [5.6, 5.6, 5.7, 6.4]}, "seebeck_mass_in_electron_masses": {"300 K": [3.2, 3.2, 3.3, 3.7], "600 K": [3.6, 3.6, 3.6, 3.7], "900 K": [3.8, 3.8, 3.8, 3.7]}, "highest_power_factor_over_relaxation_time_1e10_W_per_m_K2_s": {"300 K": 10, "600 K": 18, "900 K": 21}, "doping_at_that_power_factor_per_cm3": {"300 K": 5e+20, "600 K": 9e+20, "900 K": 1e+21}, "seebeck_coefficient_at_that_power_factor_microvolt_per_K": {"300 K": 142, "600 K": 176, "900 K": 218}, "gap_of_these_bands_eV": 5.95}, "structure": {"cell": {"a": 6.824, "b": 8.824, "c": 4.885, "beta": 101.49}, "sites": [["Y", "2a", 0, 0, 0], ["Sc", "2a", 0, 0.6088, 0], ["Ge", "4c", 0.2279, 0.292, 0.4137], ["O", "2b", 0, 0.2335, 0.5], ["O", "4c", 0.1023, 0.7995, 0.2692], ["O", "4c", 0.214, 0.4584, 0.2174], ["O", "4c", 0.2384, 0.6359, 0.7938]], "relaxed_in": "r²SCAN", "starting_structure": "a calculated one from the Alexandria database"}, "ground_state": {"method": "r²SCAN", "program": "dft", "energy_above_hull_meV_per_atom": 7, "magnetic_order": "none"}, "notes_on_the_results": {"notes": ["The bands are r²SCAN's, corrected by a fit to HSE06's own levels at 58 k-points. Near the edges the fit misses a point that is left out of it by about 3 meV, on average.", "The bands have a gap of 5.95 eV, against a gap of 4.82 eV in r²SCAN with spin–orbit coupling.", "Within 0.3 eV of their top, the valence bands have maxima at Γ (one valley), at the zone-boundary point k = (0, 0, 0.5) (one valley, 0.07 eV lower) and at a point near k = (0.17, 0, 0.33) (2 valleys, 0.21 eV lower). Here k is in the reciprocal axes of the conventional cell. Valleys with a barrier of under 15 meV between them count as one.", "The highest power factor is sought among the dopings of 10¹⁷ to 10²¹ per cm³ that give the coefficient the carriers' own sign, and leave the Fermi level within 0.5 eV of the gap. At 900 K it is still rising at one of those limits."]}, "run_times": {"this_property": ["r²SCAN+SOC single point with band energies, 4 runs (11 atoms, 75 k-points): from 10 s (bands at 11 k-points) to 23 s (bands at 85 k-points) on 16 vCPUs (AMD EPYC), summing to 67 s.", "Gaussian-process model of a hybrid's correction to the bands, 3 runs: 2 to 3 s each on 4 vCPUs (AMD EPYC), summing to 7 s.", "HSE06+SOC single point with band energies, 2 runs (11 atoms, 24 k-points, light settings): 72 s (bands at 20 k-points) and 98 s (bands at 27 k-points) on 16 vCPUs (AMD EPYC).", "BoltzTraP2, band interpolation and Boltzmann transport (11 atoms, 20 bands, 190 irreducible k-points): 9 s on 4 vCPUs (AMD EPYC).", "BoltzTraP2, band interpolation and search for valleys (11 atoms, 20 bands, 190 irreducible k-points): 4 s on 4 vCPUs (AMD EPYC).", "Together these used 65 vCPU-minutes."]}}